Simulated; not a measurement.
{"series": "H that takes the H off one passivated site (at H174, a dangling bond on N, backed by two Si) in a stack of Si₂N₂O on Si(001), by that H", "what_changes": "that H", "about": "These values are gathered from the members' own records, and the series may have further members that aren't given here. A pair of members is compared in the methods that have both. The methods disagree on it if two put it in opposite orders, each by more than any stated margin, and it's otherwise too close to tell if one is within that margin. Signs are counted likewise. A percentage is null where the mean size is within the margin. Agreement between methods doesn't show that they're right.", "quantities": [{"quantity": "the barrier from the start, in eV", "methods_and_checks": ["Plane-wave PAW DFT, with waves that fade out about a cutoff of 510 eV and end at 561, the one k-point (¼, ¼, ¼) and 0.01 eV of Gaussian smearing. A learned potential proposed each route, and r²SCAN and HSE06 each relaxed its ends and its elastic band, unless a member's note says otherwise. The other hybrids are single points on HSE06's path, and the other functionals on r²SCAN's. Each member has its own lowest route, so the partner atoms can differ, as well as what the series changes. A route has a start and an end. Each is this route's own local minimum, with the reactants or the products side by side, and their lowest form can lie well under it. A site alone was relaxed once from the clean stack's structure, with no search for lower forms. Against 10 measured activation energies of H₂'s reaction with dangling bonds and of the H's loss, with zero-point terms, HSE06 was 0.35 eV off on average (16% of their size). That missed our marks, but beat predicting no change between like cases. The others' mean misses were: HISS 0.36 eV (17%), r²SCAN 0.39 eV (18%). At the Si and Ge of a channel, its barriers counted from H₂ in the gas were on average 0.33 eV too low (21%), and its energies to free an H atom 0.48 eV too high (18%). Some of the measured barriers count from H₂ dissolved in the oxide, which could move that first error by 0.1 eV (6%) either way. Those are all in Si, SiGe, SiC or SiO₂, and no other material's, passivant's or step's energy was checked."], "members": [{"member": "H in a bond of the channel, with the charge +1", "note": "The step is N–H + H in a bond of the channel → bare N + H₂, in a cell of charge +1. In HSE06 N173 doesn't end bare, but bonded to Si116 too. In HSE06 and r²SCAN the program warned that an end may lie above its minimum, which would make the barrier from it too low. In HSE06 the path passes a well of at least 0.84 eV, so it is more than one step, and only one of its tops was climbed. In HSE06 the path dips at least 0.11 eV under its start on that side of the top, so the barrier from that dip is higher. In r²SCAN the path passes a well of at least 0.41 eV, so it is more than one step, and only one of its tops was climbed."}, {"member": "H in a bond of the channel, with the charge −1", "note": "The step is N–H + H in a bond of the channel → bare N + H₂, in a cell of charge −1. In HSE06 and r²SCAN H246 starts on Si118 alone, and not midway in a bond.", "HSE06": 1.56, "HISS": 1.72, "r²SCAN": 1.46}]}, {"quantity": "the reverse barrier, in eV", "methods_and_checks": ["Plane-wave PAW DFT, with waves that fade out about a cutoff of 510 eV and end at 561, the one k-point (¼, ¼, ¼) and 0.01 eV of Gaussian smearing. A learned potential proposed each route, and r²SCAN and HSE06 each relaxed its ends and its elastic band, unless a member's note says otherwise. The other hybrids are single points on HSE06's path, and the other functionals on r²SCAN's. Each member has its own lowest route, so the partner atoms can differ, as well as what the series changes. A route has a start and an end. Each is this route's own local minimum, with the reactants or the products side by side, and their lowest form can lie well under it. A site alone was relaxed once from the clean stack's structure, with no search for lower forms. Against 10 measured activation energies of H₂'s reaction with dangling bonds and of the H's loss, with zero-point terms, HSE06 was 0.35 eV off on average (16% of their size). That missed our marks, but beat predicting no change between like cases. The others' mean misses were: HISS 0.36 eV (17%), r²SCAN 0.39 eV (18%). At the Si and Ge of a channel, its barriers counted from H₂ in the gas were on average 0.33 eV too low (21%), and its energies to free an H atom 0.48 eV too high (18%). Some of the measured barriers count from H₂ dissolved in the oxide, which could move that first error by 0.1 eV (6%) either way. Those are all in Si, SiGe, SiC or SiO₂, and no other material's, passivant's or step's energy was checked."], "members": [{"member": "H in a bond of the channel, with the charge +1", "note": "The step is N–H + H in a bond of the channel → bare N + H₂, in a cell of charge +1. In HSE06 N173 doesn't end bare, but bonded to Si116 too. In HSE06 and r²SCAN the program warned that an end may lie above its minimum, which would make the barrier from it too low. In HSE06 the path passes a well of at least 0.84 eV, so it is more than one step, and only one of its tops was climbed. In HSE06 the path dips at least 0.11 eV under its start on that side of the top, so the barrier from that dip is higher. In r²SCAN the path passes a well of at least 0.41 eV, so it is more than one step, and only one of its tops was climbed.", "HSE06": 1.11, "HISS": 1.25, "r²SCAN": 1.23}, {"member": "H in a bond of the channel, with the charge −1", "note": "The step is N–H + H in a bond of the channel → bare N + H₂, in a cell of charge −1. In HSE06 and r²SCAN H246 starts on Si118 alone, and not midway in a bond.", "HSE06": 0.83, "HISS": 0.92, "r²SCAN": 0.88}], "agreement": {"margin": 0.05, "all methods": {"on_each_member's_sign": {"agree": 2, "disagree": 0}, "on_each_pair's_order": {"agree": 1, "disagree": 0}}, "HISS against HSE06": {"on_each_member's_sign": {"agree": 2, "disagree": 0}, "on_each_pair's_order": {"agree": 1, "disagree": 0}, "mean_difference": 0.115, "mean_absolute_difference_as_percent_of_the_mean_size": 11.9, "mean_absolute_difference_in_changes_between_members_as_percent_of_their_mean_size": 17.9}, "r²SCAN against HSE06": {"on_each_member's_sign": {"agree": 2, "disagree": 0}, "on_each_pair's_order": {"agree": 1, "disagree": 0}, "mean_difference": 0.085, "mean_absolute_difference_as_percent_of_the_mean_size": 8.8, "mean_absolute_difference_in_changes_between_members_as_percent_of_their_mean_size": 25.0}}}, {"quantity": "the reaction energy, in eV", "methods_and_checks": ["Plane-wave PAW DFT, with waves that fade out about a cutoff of 510 eV and end at 561, the one k-point (¼, ¼, ¼) and 0.01 eV of Gaussian smearing. A learned potential proposed each route, and r²SCAN and HSE06 each relaxed its ends and its elastic band, unless a member's note says otherwise. The other hybrids are single points on HSE06's path, and the other functionals on r²SCAN's. Each member has its own lowest route, so the partner atoms can differ, as well as what the series changes. A route has a start and an end. Each is this route's own local minimum, with the reactants or the products side by side, and their lowest form can lie well under it. A site alone was relaxed once from the clean stack's structure, with no search for lower forms. Against 10 measured activation energies of H₂'s reaction with dangling bonds and of the H's loss, with zero-point terms, HSE06 was 0.35 eV off on average (16% of their size). That missed our marks, but beat predicting no change between like cases. The others' mean misses were: HISS 0.36 eV (17%), r²SCAN 0.39 eV (18%). At the Si and Ge of a channel, its barriers counted from H₂ in the gas were on average 0.33 eV too low (21%), and its energies to free an H atom 0.48 eV too high (18%). Some of the measured barriers count from H₂ dissolved in the oxide, which could move that first error by 0.1 eV (6%) either way. Those are all in Si, SiGe, SiC or SiO₂, and no other material's, passivant's or step's energy was checked."], "members": [{"member": "H in a bond of the channel, with the charge +1", "note": "The step is N–H + H in a bond of the channel → bare N + H₂, in a cell of charge +1. In HSE06 N173 doesn't end bare, but bonded to Si116 too. In HSE06 and r²SCAN the program warned that an end may lie above its minimum, which would make the barrier from it too low. In HSE06 the path passes a well of at least 0.84 eV, so it is more than one step, and only one of its tops was climbed. In HSE06 the path dips at least 0.11 eV under its start on that side of the top, so the barrier from that dip is higher. In r²SCAN the path passes a well of at least 0.41 eV, so it is more than one step, and only one of its tops was climbed.", "HSE06": 0.55, "HISS": 0.64, "r²SCAN": 0.55}, {"member": "H in a bond of the channel, with the charge −1", "note": "The step is N–H + H in a bond of the channel → bare N + H₂, in a cell of charge −1. In HSE06 and r²SCAN H246 starts on Si118 alone, and not midway in a bond.", "HSE06": 0.72, "HISS": 0.8, "r²SCAN": 0.58}], "agreement": {"margin": 0.05, "all methods": {"on_each_member's_sign": {"agree": 2, "disagree": 0}, "on_each_pair's_order": {"agree": 0, "disagree": 0, "too_close_to_tell": 1}}, "HISS against HSE06": {"on_each_member's_sign": {"agree": 2, "disagree": 0}, "on_each_pair's_order": {"agree": 1, "disagree": 0}, "mean_difference": 0.085, "mean_absolute_difference_as_percent_of_the_mean_size": 13.4, "mean_absolute_difference_in_changes_between_members_as_percent_of_their_mean_size": 5.9}, "r²SCAN against HSE06": {"on_each_member's_sign": {"agree": 2, "disagree": 0}, "on_each_pair's_order": {"agree": 0, "disagree": 0, "too_close_to_tell": 1}, "mean_difference": -0.07, "mean_absolute_difference_as_percent_of_the_mean_size": 11.0, "mean_absolute_difference_in_changes_between_members_as_percent_of_their_mean_size": 82.4}}}]}